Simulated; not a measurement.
{"title": "On ScF₃(100) at its fivefold site, HCOOH hands one HCOO to one Sc atom, and leaves with one of the surface's halogen atoms", "sort": "barrier of a ligand exchange", "process": "A model of a step in thermal atomic layer etching. Materials and reagents are varied systematically, so this pair needn't be a known or workable etch.", "equation": "F* + HCOOH → HCOO* + HF", "notation": "A star marks what is bound to the surface. Each gas is the one written molecule, though some would condense or form dimers, as those of Al and Ga do strongly.", "surface": "ScF₃(100) at its fivefold site. The reacting atom is one of the top Sc atoms, chosen for its low coordination. It starts with 5 F as neighbours, of which no F is terminal. Only paths that hand the ligand to that atom were searched.", "series": [{"series": "On fluorides and fluorinated surfaces, HCOOH hands one HCOO to a metal atom, and leaves with one of the surface's halogen atoms", "what_changes": "the surface", "here": "ScF₃(100) at its fivefold site"}, {"series": "On ScF₃(100) at its fivefold site, HL hands one L to one Sc atom, and leaves with one of the surface's halogen atoms", "what_changes": "the ligand L", "here": "HCOO"}], "method": {"slab": "The slab was cut from the crystal, at r²SCAN+rVV10's lattice, as a stoichiometric and nonpolar one whose ending the learned potential PET-MAD chose. Both its sides were relaxed in r²SCAN+rVV10 before its lowest atoms were held. For this record DFT relaxed all but the 35 held atoms of the slab's 120 (Sc₃₀F₉₀), in a periodic cell of 12.72 by 12.72 Å at 90° (1.62 nm²) that is 27.5 Å high.", "dft": "Plane-wave PAW DFT, with a cutoff of 570 eV (around which the plane waves fade out), the Γ point alone, Gaussian smearing of 0.02 eV and a dipole correction. Each gas is one molecule in a box, at the same cutoff. Structures were converged on r²SCAN+rVV10's own forces, to 0.03 eV/Å unless a doubt says otherwise, by our optimiser, in which a learned potential only chooses the next point. Each energy is then a single point with a search for lower electronic states, magnetic ones included. The values in HSE06-D3(BJ), rev-vdW-DF2, RPBE and ωB97M-V are such single points on r²SCAN+rVV10's structures, and not those methods' own minima or saddles. RPBE has no dispersion term, so can put a state that dispersion binds, as it does a large adsorbed molecule, far too high.", "search": "Paths were searched with the potential PET-MAD (PET-MAD-S 1.6, learned from r²SCAN without spin), with D3(BJ) added. From 32 choices of reacting atoms it relaxed 160 poses with the bonds half made, tried to climb from 32 of them to saddles, and drove the bonds from 20 other starts, and found 8 paths, repeats included. The choices were of these sorts: H goes to a bridging F of the same Sc atom; H goes to a terminal F that isn't bonded to that Sc atom. 2 of the lowest paths were then tried in the DFT run that gave the path that was first chosen. Each saddle has a negative curvature in DFT, and was followed down on both sides. A lower path, or another reaction altogether, may exist. Any barrier between the gas and the path's start wasn't searched for in DFT. Where a path's products lie above its saddle, it was ranked mostly by their energy in the potential. The potential also searched for deeper bound states, from about 30 starts in which the ligand had already passed.", "zero_point_terms": "They are harmonic, from the vibrations of 13 atoms at and around the reacting bonds, with all the others held.", "warnings": "The optimiser's points go through the program's interface for dynamics, which can warn of a trajectory's energy whenever the search jumps to an unrelated structure. A real change of electronic state at a given structure shows against its single point, and is then listed as a doubt."}, "known_errors": ["This sort missed our check against the temperatures at which chlorosilanes begin to exchange Cl for F on fluoride powders, which tests only an order. Over 14 cases, the path's highest point over the free reagent in r²SCAN+rVV10 put 16 of 22 like pairs (73%) in the measured order, where the mark was 75% and chance gives 50%. No other reagent or sort of surface was tested. Si(CH₃)₄, which doesn't react, lay above SiCl₄ on 5 of the 5 fluorides that have both values, where the mark was 5 of 6. No single step's measured barrier was found.", "A search with twice the effort and another seed led DFT to a highest saddle or a product over 0.1 eV lower in 8 of 28 repeated cases (by up to 1.19 eV), and to another sort of outcome in 3. On bare oxides alone, it found a lower one in 4 of 7. A finer k-mesh changed 14 cases' energies by 0.003 eV on average (0.4% of their mean size), and by at most 0.01.", "Molecules and crystals passed our check of the changes between like cases, against measured or tabulated enthalpies, which include the vibrations that these energies lack. r²SCAN+rVV10's mean errors, with their shares of the enthalpies' mean size, were 0.17 eV (5%) for 19 sublimations of halides, 0.10 eV (9%) for 13 gaseous dimers and adducts, 0.31 eV (33%) for 9 gas reactions that each exchange two to four F for Cl (half of it from InF₃ alone) and 0.33 eV (35%) for 4 reactions that form gaseous acetylacetonates. In the first two groups its values mostly lie above the enthalpies. On r²SCAN+rVV10's structures the four shares were 4, 8, 50 and 52% in HSE06-D3(BJ); 11, 10, 39 and 46% in rev-vdW-DF2; 43, 42, 41 and 53% in RPBE; 4, 5, 35 and 24% in ωB97M-V.", "Energies are electronic ones, extrapolated to no smearing, with no zero-point, thermal or entropy terms and no spin–orbit coupling. They hold for this slab and coverage, and the slab's size wasn't varied for this case."], "reacting_bonds": {"site_and_mechanism": "H goes to a terminal F that isn't bonded to that Sc atom", "bonds_to_form": ["O124–Sc23", "H121–F112"], "bonds_to_break": ["H121–O122"]}, "outcome": "Three saddles were found on the path. This path's largest rise is from the path's start to the products apart. Off this path, a larger rise is the leaving molecule's desorption (with any later settling of the surface), after the exchange, from the most strongly bound state that a separate search found. ", "values": [{"quantity": "barrier", "definition": "The energy of saddle 2 less that of the path's start. It's the path's largest rise from a minimum to a later saddle.", "eV": {"r²SCAN+rVV10": 0.83, "HSE06-D3(BJ)": 0.89, "rev-vdW-DF2": 0.85, "RPBE": 0.95, "ωB97M-V": 0.9}, "agreement": "The slab's 4 methods with dispersion span 0.07 eV, or 8% of r²SCAN+rVV10's value.", "zero_point_term_to_add_eV": {"r²SCAN+rVV10": -0.1}}, {"quantity": "saddle's energy from the gas", "definition": "The energy of saddle 2 less that of the reactants apart. It's negative where the saddle lies below the gas's level.", "eV": {"r²SCAN+rVV10": -1.01, "HSE06-D3(BJ)": -0.87, "rev-vdW-DF2": -0.77, "RPBE": -0.06, "ωB97M-V": -0.94}, "agreement": "The slab's 4 methods with dispersion agree on the sign, and span 0.24 eV, or 24% of r²SCAN+rVV10's value. RPBE, without dispersion, has the same sign as r²SCAN+rVV10.", "zero_point_term_to_add_eV": {"r²SCAN+rVV10": -0.04}}, {"quantity": "reverse barrier", "definition": "The energy of saddle 2 less that of the path's end. It's the largest such rise on the way back from the path's end.", "eV": {"r²SCAN+rVV10": 0.67, "HSE06-D3(BJ)": 0.62, "rev-vdW-DF2": 0.63, "RPBE": 0.49, "ωB97M-V": 0.72}, "agreement": "The slab's 4 methods with dispersion span 0.10 eV, or 15% of r²SCAN+rVV10's value.", "zero_point_term_to_add_eV": {"r²SCAN+rVV10": -0.06}}, {"quantity": "largest rise", "definition": "Each method's own largest rise from one state to a later one, between the reactants and the products, among the path's states that it calculated. In r²SCAN+rVV10 it's from the path's start to the products apart.", "eV": {"r²SCAN+rVV10": 1.09, "HSE06-D3(BJ)": 1.03, "rev-vdW-DF2": 1.0, "RPBE": 0.95, "ωB97M-V": 1.03}, "agreement": "The slab's 4 methods with dispersion span 0.09 eV, or 8% of r²SCAN+rVV10's value.", "zero_point_term_to_add_eV": {"r²SCAN+rVV10": -0.12}}, {"quantity": "adsorption energy", "definition": "The energy of the path's start less that of the reactants apart. It's negative where the gas binds, before it reacts. Only places near the reacting sites were searched.", "eV": {"r²SCAN+rVV10": -1.84, "HSE06-D3(BJ)": -1.76, "rev-vdW-DF2": -1.62, "RPBE": -1.01, "ωB97M-V": -1.84}, "agreement": "The slab's 4 methods with dispersion agree on the sign, and span 0.22 eV, or 12% of r²SCAN+rVV10's value. RPBE, without dispersion, has the same sign as r²SCAN+rVV10.", "zero_point_term_to_add_eV": {"r²SCAN+rVV10": 0.07}}, {"quantity": "reaction energy", "definition": "The energy of the products apart less that of the reactants apart. It's negative where the step releases energy. The surface after was relaxed from this path's end, and may not be in its lowest form.", "eV": {"r²SCAN+rVV10": -0.75, "HSE06-D3(BJ)": -0.73, "rev-vdW-DF2": -0.61, "RPBE": -0.22, "ωB97M-V": -0.82}, "agreement": "The slab's 4 methods with dispersion agree on the sign, and span 0.21 eV, or 28% of r²SCAN+rVV10's value. RPBE, without dispersion, has the same sign as r²SCAN+rVV10.", "zero_point_term_to_add_eV": {"r²SCAN+rVV10": -0.05}}, {"quantity": "reaction energy before anything leaves", "definition": "The energy of the path's end less that of the reactants apart.", "eV": {"r²SCAN+rVV10": -1.68, "HSE06-D3(BJ)": -1.49, "rev-vdW-DF2": -1.4, "RPBE": -0.55, "ωB97M-V": -1.67}, "agreement": "The slab's 4 methods with dispersion agree on the sign, and span 0.28 eV, or 17% of r²SCAN+rVV10's value. RPBE, without dispersion, has the same sign as r²SCAN+rVV10.", "zero_point_term_to_add_eV": {"r²SCAN+rVV10": 0.02}}, {"quantity": "desorption energy of what leaves", "definition": "The energy of the products apart less that of the path's end. It includes the surface's relaxation afterwards, and no barrier to it was searched for.", "eV": {"r²SCAN+rVV10": 0.93, "HSE06-D3(BJ)": 0.76, "rev-vdW-DF2": 0.78, "RPBE": 0.33, "ωB97M-V": 0.85}, "agreement": "The slab's 4 methods with dispersion agree on the sign, and span 0.17 eV, or 18% of r²SCAN+rVV10's value. RPBE, without dispersion, has the same sign as r²SCAN+rVV10.", "zero_point_term_to_add_eV": {"r²SCAN+rVV10": -0.07}}, {"quantity": "energy of the deepest bound state that a separate search found", "definition": "From the reactants apart. The potential proposed it, and DFT relaxed it. The way into it wasn't calculated. In it the exchange is done, and the molecule that is to leave is still adsorbed. It has the bonds Sc21–F112 2.09, Sc23–O124 2.09, Sc24–O122 2.05, F111–H121 1.24 and F112–H121 1.07 Å.", "eV": {"r²SCAN+rVV10": -2.17, "HSE06-D3(BJ)": -2.01, "rev-vdW-DF2": -1.84, "RPBE": -1.02, "ωB97M-V": -2.18}, "agreement": "The slab's 4 methods with dispersion agree on the sign, and span 0.34 eV, or 16% of r²SCAN+rVV10's value. RPBE, without dispersion, has the same sign as r²SCAN+rVV10."}, {"quantity": "rise from that state", "definition": "The energy of the leaving gas and the surface after the step, less that state's. It is the leaving molecule's desorption (with any later settling of the surface), after the exchange, from the most strongly bound state that a separate search found. It matters only if the molecule reaches that state. The other values count from the path's own states.", "eV": {"r²SCAN+rVV10": 1.42, "HSE06-D3(BJ)": 1.28, "rev-vdW-DF2": 1.23, "RPBE": 0.79, "ωB97M-V": 1.36}, "agreement": "The slab's 4 methods with dispersion span 0.19 eV, or 13% of r²SCAN+rVV10's value."}], "rate_constants": {"about": "log₁₀ of rates in s⁻¹ over one saddle at one site, by harmonic transition-state theory. Each takes its method's energies, and r²SCAN+rVV10's quantum vibrations of the atoms that the zero-point terms cover, with those under 50 cm⁻¹ raised to that. The spread is that of the methods with dispersion. It isn't the whole error, since tunnelling, other paths, anharmonic motion and the other atoms' entropy are left out. None is given where a barrier is too low for the theory, or from a molecule that the method binds by under 3kT. They haven't been checked against measurements, and aren't rates of growth or etching.", "tables": [{"of": "From the path's start over saddle 2. The molecule can desorb instead, so this doesn't rank gases by how readily they react. The products lie above this saddle, so the whole step can be far slower.", "rates": [{"celsius": 150, "log10_per_second": {"r²SCAN+rVV10": 3.8, "HSE06-D3(BJ)": 3.0, "rev-vdW-DF2": 3.5, "RPBE": 2.3, "ωB97M-V": 2.9}, "spread_in_decades": 0.9}, {"celsius": 250, "log10_per_second": {"r²SCAN+rVV10": 5.4, "HSE06-D3(BJ)": 4.8, "rev-vdW-DF2": 5.2, "RPBE": 4.2, "ωB97M-V": 4.7}, "spread_in_decades": 0.7}, {"celsius": 350, "log10_per_second": {"r²SCAN+rVV10": 6.6, "HSE06-D3(BJ)": 6.1, "rev-vdW-DF2": 6.4, "RPBE": 5.6, "ωB97M-V": 6.0}, "spread_in_decades": 0.6}]}, {"of": "Backwards from the path's end over saddle 2. The molecule can desorb instead, so this doesn't rank gases by how readily they react.", "rates": [{"celsius": 150, "log10_per_second": {"r²SCAN+rVV10": 5.8, "HSE06-D3(BJ)": 6.4, "rev-vdW-DF2": 6.2, "RPBE": 7.9, "ωB97M-V": 5.1}, "spread_in_decades": 1.3}, {"celsius": 250, "log10_per_second": {"r²SCAN+rVV10": 7.2, "HSE06-D3(BJ)": 7.7, "rev-vdW-DF2": 7.6, "RPBE": 8.9, "ωB97M-V": 6.7}, "spread_in_decades": 1.0}, {"celsius": 350, "log10_per_second": {"r²SCAN+rVV10": 8.2, "HSE06-D3(BJ)": 8.6, "rev-vdW-DF2": 8.5, "RPBE": 9.6, "ωB97M-V": 7.8}, "spread_in_decades": 0.8}]}]}, "notes": ["The potential also found a route to the products apart with no saddle, whose top it puts at -0.7 eV, so the gas may be able to leave without crossing this one."], "states": {"about": "All of these are r²SCAN+rVV10's, unless a key names another method. An atom's number is its place in the cell, and a bonded neighbour is any atom within about 1.3 times the sum of the covalent radii, which at a saddle can be a mere contact. Energies count from the surface before the step, with any arriving gas far away. An imaginary wavenumber is from DFT's curvature along a direction that the optimiser's model gave, so its size is a lower limit. Stiff vibrations are the harmonic ones above 1300 cm⁻¹, of the atoms around the reacting bonds alone. A slab's gap and edges are those of the whole thin slab at its k-points, surface states and underside included, so they aren't the material's own. Where a molecule has no bound empty level, its LUMO is a state of its box. The dipole is the whole cell's, and is positive where its positive end is on top.", "in_order": [{"state": "the surface before the step", "is": "a minimum", "bonded_neighbours_Å": {"Sc23": "F70 1.92, F97 1.98, F98 1.99, F99 1.99, F92 1.99", "F112": "Sc24 1.83"}, "bader_charges_e": {"Sc23": 2.27, "F112": -0.69}, "gap_eV": {"r²SCAN+rVV10": 5.96, "HSE06-D3(BJ)": 7.66}, "band_edges_from_the_vacuum_eV": {"r²SCAN+rVV10": {"highest_filled": -10.08, "lowest_empty": -4.12}, "HSE06-D3(BJ)": {"highest_filled": -11.18, "lowest_empty": -3.52}}, "dipole_e_Å": 0.01}, {"state": "the arriving gas", "is": "a molecule of CH₂O₂", "lengths_Å": {"H121–O122": 0.97}, "stiff_vibrations_per_cm": [1302, 1403, 1809, 3031, 3710], "bonded_neighbours_Å": {"H121": "O122 0.97", "O122": "H121 0.97, C123 1.34", "O124": "C123 1.20"}, "bader_charges_e": {"H121": 0.59, "O122": -1.15, "O124": -1.21}, "homo_lumo_gap_eV": {"r²SCAN+rVV10": 6.06, "HSE06-D3(BJ)": 7.47}}, {"state": "the path's start", "is": "a minimum", "energy_eV": -1.84, "lengths_Å": {"O124–Sc23": 2.08, "H121–F112": 1.52, "H121–O122": 1.01}, "stiff_vibrations_per_cm": [1421, 1446, 1673, 2947, 3135], "bonded_neighbours_Å": {"Sc23": "F70 2.00, F98 2.01, F97 2.01, F92 2.02, F99 2.04, O124 2.08", "F112": "Sc24 1.91", "H121": "O122 1.01", "O122": "H121 1.01, C123 1.29", "O124": "C123 1.23, Sc23 2.08"}, "bader_charges_e": {"Sc23": 2.29, "F112": -0.74, "H121": 0.68, "O122": -1.21, "O124": -1.29, "sum over the atoms from the gas": 0.06}, "gap_eV": {"r²SCAN+rVV10": 5.36, "HSE06-D3(BJ)": 6.94}, "dipole_e_Å": 0.5}, {"state": "saddle 1", "is": "a saddle", "energy_eV": -1.23, "lengths_Å": {"O124–Sc23": 2.15, "H121–F112": 1.43, "H121–O122": 1.03}, "angles_deg": {"O122–H121–F112": 162}, "imaginary_wavenumber_per_cm": 281, "stiff_vibrations_per_cm": [1319, 1418, 1671, 2665, 3050], "bonded_neighbours_Å": {"Sc23": "F70 1.99, F97 2.00, F98 2.01, F92 2.01, F99 2.04, O124 2.15", "F112": "Sc24 1.93", "H121": "O122 1.03", "O122": "H121 1.03, C123 1.30", "O124": "C123 1.23, Sc23 2.15"}, "bader_charges_e": {"Sc23": 2.28, "F112": -0.74, "H121": 0.69, "O122": -1.27, "O124": -1.25}, "gap_eV": {"r²SCAN+rVV10": 5.36, "HSE06-D3(BJ)": 7.01}, "dipole_e_Å": 0.54}, {"state": "intermediate 1", "is": "a minimum", "energy_eV": -1.33, "lengths_Å": {"O124–Sc23": 2.15, "H121–F112": 1.71, "H121–O122": 0.99}}, {"state": "saddle 2", "is": "a saddle", "energy_eV": -1.01, "lengths_Å": {"O124–Sc23": 2.12, "H121–F112": 1.13, "H121–O122": 1.2}, "angles_deg": {"O122–H121–F112": 145}, "imaginary_wavenumber_per_cm": 182, "stiff_vibrations_per_cm": [1381, 1428, 1629, 1692, 3050], "bonded_neighbours_Å": {"Sc23": "F70 2.00, F97 2.01, F98 2.01, F92 2.02, F99 2.05, O124 2.12", "F112": "H121 1.13, Sc24 2.10", "H121": "F112 1.13, O122 1.20", "O122": "H121 1.20, C123 1.28, Sc24 2.52", "O124": "C123 1.24, Sc23 2.12"}, "bader_charges_e": {"Sc23": 2.28, "F112": -0.74, "H121": 0.69, "O122": -1.28, "O124": -1.25}, "gap_eV": {"r²SCAN+rVV10": 5.45, "HSE06-D3(BJ)": 7.06}, "dipole_e_Å": 0.59, "other_bonds_since_the_reactants": "Sc24–O122 formed"}, {"state": "intermediate 2", "is": "a minimum", "energy_eV": -1.09, "lengths_Å": {"O124–Sc23": 2.1, "H121–F112": 0.98, "H121–O122": 1.48}, "other_bonds_since_the_reactants": "Sc24–O122 formed, and Sc24–F112 parted"}, {"state": "saddle 3", "is": "a saddle", "energy_eV": -1.03, "lengths_Å": {"O124–Sc23": 2.1, "H121–F112": 0.94, "H121–O122": 1.68}, "angles_deg": {"O122–H121–F112": 140}, "imaginary_wavenumber_per_cm": 45, "stiff_vibrations_per_cm": [1375, 1429, 1627, 3041, 3570], "bonded_neighbours_Å": {"Sc23": "F70 2.00, F98 2.01, F92 2.01, F97 2.02, F99 2.06, O124 2.10", "F112": "H121 0.94", "H121": "F112 0.94", "O122": "C123 1.27, Sc24 2.13", "O124": "C123 1.24, Sc23 2.10"}, "bader_charges_e": {"Sc23": 2.28, "F112": -0.76, "H121": 0.73, "O122": -1.29, "O124": -1.26}, "gap_eV": {"r²SCAN+rVV10": 5.33, "HSE06-D3(BJ)": 6.88}, "dipole_e_Å": 0.53, "other_bonds_since_the_reactants": "Sc24–O122 formed, and Sc24–F112 parted"}, {"state": "the path's end", "is": "a minimum", "energy_eV": -1.68, "lengths_Å": {"O124–Sc23": 2.14, "H121–F112": 1.02, "H121–O122": 1.4}, "stiff_vibrations_per_cm": [1325, 1430, 1626, 2239, 3054], "bonded_neighbours_Å": {"Sc23": "F70 1.98, F92 1.99, F98 2.01, F97 2.01, F99 2.08, O124 2.14", "F112": "H121 1.02, Sc27 2.15", "H121": "F112 1.02", "O122": "C123 1.30, Sc24 2.21", "O124": "C123 1.23, Sc23 2.14"}, "bader_charges_e": {"Sc23": 2.28, "F112": -0.76, "H121": 0.72, "O122": -1.27, "O124": -1.26}, "gap_eV": {"r²SCAN+rVV10": 5.45, "HSE06-D3(BJ)": 6.97}, "dipole_e_Å": 0.54, "other_bonds_since_the_reactants": "Sc24–O122 and Sc27–F112 formed, and Sc24–F112 parted"}, {"state": "the surface after the step", "is": "a minimum", "lengths_Å": {"O124–Sc23": 2.09}, "stiff_vibrations_per_cm": [1392, 1419, 1599, 3047], "bonded_neighbours_Å": {"Sc23": "F70 2.00, F98 2.01, F92 2.01, F97 2.03, F99 2.07, O124 2.09", "O122": "C123 1.27, Sc24 2.05", "O124": "C123 1.25, Sc23 2.09"}, "bader_charges_e": {"Sc23": 2.28, "O122": -1.27, "O124": -1.26}, "gap_eV": {"r²SCAN+rVV10": 5.22, "HSE06-D3(BJ)": 6.78}, "band_edges_from_the_vacuum_eV": {"r²SCAN+rVV10": {"highest_filled": -8.81, "lowest_empty": -3.59}, "HSE06-D3(BJ)": {"highest_filled": -9.75, "lowest_empty": -2.98}}, "dipole_e_Å": 0.48, "other_bonds_since_the_reactants": "Sc24–O122 formed"}, {"state": "the leaving gas", "is": "a molecule of HF", "lengths_Å": {"H121–F112": 0.92}, "stiff_vibrations_per_cm": [4093], "bonded_neighbours_Å": {"F112": "H121 0.92", "H121": "F112 0.92"}, "bader_charges_e": {"F112": -0.72, "H121": 0.72}, "homo_lumo_gap_eV": {"r²SCAN+rVV10": 9.74, "HSE06-D3(BJ)": 10.74}}]}, "structures": {"about": "Positions in Å of the reacting groups and the atoms that hold them, with the vacuum along +z. The minima and saddles are r²SCAN+rVV10's. The slab is periodic in its plane, so two bonded atoms may be printed a cell apart.", "the path's start": "Sc23 8.92 1.23 15.98; Sc24 7.63 -2.53 16.26; Sc27 3.78 -1.25 15.91; F70 8.79 1.44 14.00; F92 10.83 0.58 15.75; F97 9.56 3.14 16.13; F98 7.03 1.86 16.22; F99 8.25 -0.68 15.75; F112 7.77 -2.13 18.12; H121 8.73 -1.29 18.94; O122 9.40 -0.80 19.51; C123 9.68 0.36 19.03; O124 9.18 0.84 18.01; H125 10.40 0.93 19.63", "saddle 1": "Sc23 8.94 1.26 15.99; Sc24 7.61 -2.55 16.28; Sc27 3.78 -1.26 15.91; F70 8.77 1.36 14.01; F92 10.82 0.57 15.79; F97 9.57 3.16 16.06; F98 7.04 1.90 16.25; F99 8.19 -0.64 15.99; F112 7.75 -2.40 18.20; H121 8.91 -1.61 18.55; O122 9.70 -0.97 18.49; C123 9.49 0.25 18.88; O124 9.28 1.18 18.11; H125 9.55 0.45 19.96", "saddle 2": "Sc23 8.90 1.26 15.98; Sc24 7.66 -2.51 16.28; Sc27 3.81 -1.26 15.92; F70 8.88 1.45 13.99; F92 10.79 0.56 15.93; F97 9.56 3.14 16.21; F98 7.01 1.90 16.11; F99 8.16 -0.64 15.71; F112 7.33 -3.10 18.27; H121 7.97 -2.24 18.61; O122 8.63 -1.29 18.26; C123 8.67 -0.11 18.75; O124 8.87 0.90 18.07; H125 8.52 -0.01 19.83", "saddle 3": "Sc23 8.91 1.21 15.97; Sc24 7.65 -2.49 16.21; Sc27 3.81 -1.25 15.91; F70 8.87 1.49 13.99; F92 10.82 0.58 15.89; F97 9.55 3.10 16.27; F98 7.01 1.85 16.14; F99 8.27 -0.70 15.53; F112 6.29 -3.33 18.55; H121 6.89 -2.65 18.80; O122 7.98 -1.57 18.11; C123 8.46 -0.49 18.59; O124 8.82 0.50 17.94; H125 8.56 -0.45 19.69", "the path's end": "Sc23 8.91 1.22 15.94; Sc24 7.63 -2.48 16.02; Sc27 3.83 -1.29 15.96; F70 9.01 1.50 13.99; F92 10.80 0.58 16.05; F97 9.52 3.10 16.30; F98 7.02 1.89 15.90; F99 8.32 -0.71 15.42; F112 4.64 -1.55 17.93; H121 5.66 -1.50 17.98; O122 7.04 -1.35 17.83; C123 7.44 -0.21 18.30; O124 8.39 0.44 17.86; H125 6.86 0.18 19.15", "the deeper bound state": "Sc21 11.42 8.81 15.97; Sc23 8.89 1.22 15.98; Sc24 7.65 -2.46 16.16; F70 8.92 1.57 14.00; F92 10.80 0.61 15.92; F97 9.53 3.15 16.42; F98 7.01 1.91 16.09; F99 8.22 -0.65 15.46; F111 10.41 5.89 17.97; F112 11.17 8.06 17.90; H121 10.82 7.06 18.00; O122 7.99 -1.66 18.01; C123 8.41 -0.58 18.53; O124 8.73 0.46 17.91; H125 8.50 -0.57 19.62"}, "run_times": ["search for a molecule's low forms with the learned potential OrbMol-v2, 2 runs (2 to 5 atoms): 11 to 16 s each on 8 vCPUs (AMD EPYC).", "search for the step's paths with the learned potential PET-MAD and D3(BJ) (125 atoms): 5,259 s on 16 vCPUs (AMD EPYC).", "r²SCAN+rVV10 relaxation, with the learned potential PET-MAD choosing the steps, 16 runs (120 to 125 atoms): 54 to 206 s each on 16 vCPUs (AMD EPYC, AMD EPYC 9755, Intel Xeon).", "r²SCAN+rVV10 single point, with a search for lower electronic states, 31 runs (120 to 125 atoms): 88 to 331 s each on 16 vCPUs (AMD EPYC, AMD EPYC 9755, Intel Xeon, Intel Xeon 6975P-C).", "r²SCAN+rVV10 relaxation of a molecule in the DFT code, with the learned potential PET-MAD choosing the steps, 3 runs (2 to 5 atoms): 15 to 20 s each on 8 vCPUs (AMD EPYC).", "r²SCAN+rVV10 single point of a molecule in the DFT code, with a search for lower electronic states, 5 runs (2 to 5 atoms): 14 to 43 s each on 8 vCPUs (AMD EPYC, Intel Xeon).", "r²SCAN+rVV10 search for saddles and their ends in the DFT code, with the learned potential PET-MAD choosing the steps (125 atoms): 9,054 s on 16 vCPUs (AMD EPYC).", "rev-vdW-DF2 single point of a molecule in the DFT code, with a search for lower electronic states, 4 runs (2 to 5 atoms): 14 to 31 s each on 8 vCPUs (AMD EPYC).", "RPBE single point of a molecule in the DFT code, with a search for lower electronic states, 4 runs (2 to 5 atoms): 8 to 21 s each on 8 vCPUs (AMD EPYC).", "HSE06-D3(BJ) single point of a molecule in the DFT code, with a search for lower electronic states, 4 runs (2 to 5 atoms): 13 to 81 s each on 8 vCPUs (AMD EPYC, Intel Xeon).", "ωB97M-V single point of a molecule in the DFT code, with a search for lower electronic states, 4 runs (2 to 5 atoms): 36 to 93 s each on 8 vCPUs (AMD EPYC).", "rev-vdW-DF2 single point, with a search for lower electronic states, 4 runs (120 to 125 atoms): 55 to 176 s each on 16 vCPUs (AMD EPYC, AMD EPYC 9755, Intel Xeon).", "RPBE single point, with a search for lower electronic states, 4 runs (120 to 125 atoms): 38 to 106 s each on 16 vCPUs (AMD EPYC, AMD EPYC 9755, Intel Xeon).", "HSE06-D3(BJ) single point, with a search for lower electronic states (120 atoms): 437 s on 16 vCPUs (AMD EPYC).", "ωB97M-V single point, with a search for lower electronic states (120 atoms): 2,180 s on 16 vCPUs (Intel Xeon).", "rev-vdW-DF2 single points on 6 structures in the DFT code, with a search for lower electronic states, 2 runs (125 atoms): 476 to 1,258 s each on 16 vCPUs (AMD EPYC, AMD EPYC 9755).", "RPBE single points on 6 structures in the DFT code, with a search for lower electronic states, 2 runs (125 atoms): 300 to 591 s each on 16 vCPUs (AMD EPYC, AMD EPYC 9755).", "HSE06-D3(BJ) single points on 6 structures in the DFT code, with a search for lower electronic states, 2 runs (125 atoms): 109 to 153 s each on one H100.", "ωB97M-V single points on 6 structures in the DFT code, with a search for lower electronic states, 2 runs (125 atoms): 331 to 348 s each on one H100.", "r²SCAN+rVV10 force constants by finite differences in the DFT code, 14 runs (120 to 125 atoms): 1,159 to 3,364 s each on 16 vCPUs (AMD EPYC, AMD EPYC 9755, Intel Xeon, Intel Xeon 6975P-C).", "r²SCAN+rVV10 force constants by finite differences in the DFT code, 2 runs (2 to 5 atoms): 41 to 152 s each on 8 vCPUs (AMD EPYC).", "search for bound states with the learned potential PET-MAD and D3(BJ), 2 runs (125 atoms): 262 to 445 s each on 16 vCPUs (AMD EPYC 9755, Intel Xeon).", "r²SCAN+rVV10 search for a saddle and its ends in the DFT code, with the learned potential PET-MAD choosing the steps, 3 runs (125 atoms): 706 to 1,034 s each on 16 vCPUs (AMD EPYC 9755, Intel Xeon 6975P-C).", "HSE06-D3(BJ) single point, with a search for lower electronic states, 2 runs (120 to 125 atoms): 24 s each on one H100.", "ωB97M-V single point, with a search for lower electronic states, 2 runs (123 to 125 atoms): 61 to 68 s each on one H100.", "ωB97M-V single point, with a search for lower electronic states (120 atoms): 54 s on one H200.", "search for low forms with the learned potential PET-MAD and D3(BJ) (123 atoms): 1,423 s on 16 vCPUs (Intel Xeon).", "HSE06-D3(BJ) single point, with a search for lower electronic states (123 atoms): 33 s on one H200.", "r²SCAN+rVV10 relaxation of a molecule in the DFT code, with the learned potential OrbMol-v2 choosing the steps, 2 runs (2 to 5 atoms): 12 to 16 s each on 16 vCPUs (AMD EPYC)."]}